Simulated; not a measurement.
{"formula": "ScPd2In", "space_group": "Fm-3m", "property": "surface energy and work function", "of": {"face": "(1 1 0)", "termination": "ScPd2In, with ScPd2In at 2.31 Å beneath it as cut"}, "method": {"name": "r²SCAN on a slab", "program": "dft", "known_error": "In our r²SCAN tests, work functions were 0.2 eV too low on average and up to 0.7 (37 faces of 16 crystals), and five elements' mean surface energies within 21% of measurement; compounds' are untested."}, "notes": ["The surface stress is rough: in our test on one face of a metal, it went from 0.8 to 1.9 N/m with the mesh and the thickness.", "The cut breaks 13.3 Pd–In (2.83 Å), 13.3 Pd–Pd (3.27 Å), 13.3 Sc–In (3.27 Å) and 13.3 Sc–Pd (2.83 Å) bonds per nm², for the two new faces together.", "The slab is bare and stoichiometric. A learned potential (PET-OMat) chose its cut and starting positions, from which r²SCAN relaxed it. A reconstruction may have been missed, and no other thickness was tried."], "structure": {"cell": {"a": 6.531}, "sites": [["Sc", "4a", 0, 0, 0], ["Pd", "8c", 0.25, 0.25, 0.25], ["In", "4b", 0.5, 0.5, 0.5]], "relaxed_in": "r²SCAN", "starting_structure": "a calculated one from the Materials Project", "slab": {"atoms": 28, "thickness_A": 16.2, "surface_cell": {"a": 4.62, "b": 6.53, "gamma": 90.0}}}, "values": {"surface_energy_J_per_m2": 1.26, "work_function_eV": 4.07, "tensile_surface_stress_averaged_over_directions_N_per_m": 1.8, "outer_atoms_move_out_from_slab_middle_A": {"Sc": -0.06, "Pd": -0.15, "In": 0.13}}, "ground_state": {"method": "r²SCAN", "program": "dft", "energy_above_hull_meV_per_atom": 0, "magnetic_order": "none"}, "run_times": {"this_property": ["The learned potential PET-OMat, first guess at the structure, which DFT may not use (4 atoms): 10 s on 4 vCPUs (AMD EPYC).", "The learned potential PET-OMat, screening and relaxations of candidate slabs, 3 runs (at most 112 atoms): from 20 s (1 face) to 63 s (8 faces) on 16 vCPUs (AMD EPYC), summing to 1.9 min.", "r²SCAN relaxation in a fixed cell, 6 runs (cell with vacuum): from 18 s (16 atoms, 64 k-points, 5 steps) to 1.7 min (32 atoms, 40 k-points, 5 steps) on 16 vCPUs (AMD EPYC), summing to 4.8 min.", "r²SCAN single point, 6 runs: from 19 s (20 atoms, 144 k-points, cell with vacuum) to 73 s (32 atoms, 84 k-points, cell with vacuum) on 16 vCPUs (AMD EPYC), summing to 4.7 min.", "r²SCAN single point, 5 runs: from 27 s (4 atoms, 2,592 k-points) to 66 s (4 atoms, 3,132 k-points) on 4 vCPUs (AMD EPYC), summing to 3.5 min.", "Together these used 3.3 vCPU-hours.", "These runs were for 6 cuts of its faces together."]}}